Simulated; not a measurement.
{"formula": "PtPS", "space_group": "Pbcn", "property": "band gap", "method": {"name": "HSE06, without phonons or spin–orbit coupling, but for the values that name the coupling", "program": "dft", "known_error": "In our tests on nine compounds of Pd, Pt or Ir without moments, none an oxide, fluoride or chloride, HSE06 missed the measured gap by 0.3 eV on average, either way."}, "notes": ["HSE06's band edges were sought on its k-mesh, at points where the ground state's bands lie at or near their edges, and where its own levels pointed to a narrower gap. So a place that symmetry doesn't fix is usually taken from those bands, and is only rough.", "The change that spin–orbit coupling makes to the gap is from HSE06 made self-consistent with it.", "Coordinates of k are in the reciprocal axes of the conventional cell."], "caution": "The crystal's structure or ground state is in some doubt; see the notes after the results.", "values": {"band_gap_eV": 2.46, "gap_type": "indirect", "valence_top_at": "zone-boundary point k = (0.5, 0.5, 0)", "conduction_bottom_at": "near k = (0.39, 0.36, 0.38)", "least_direct_gap_eV": 2.66, "least_direct_gap_at": "near k = (0.34, 0.4, 0.35)", "band_gap_with_spin_orbit_eV": 2.38, "least_direct_gap_with_spin_orbit_eV": 2.58}, "structure": {"cell": {"a": 13.922, "b": 5.644, "c": 5.668}, "sites": [["Pt", "8d", 0.1095, 0.2461, 0.1584], ["P", "8d", 0.0793, 0.1311, 0.7825], ["S", "8d", 0.1498, 0.3653, 0.5453]], "relaxed_in": "r²SCAN+rVV10", "starting_structure": "a guess, made by putting other elements into another crystal's structure, and relaxing or resizing it with learned potentials"}, "ground_state": {"method": "r²SCAN+rVV10", "program": "dft", "energy_above_hull_meV_per_atom": 12, "band_gap_eV": 1.77, "band_gap_with_spin_orbit_eV": 1.68, "magnetic_order": "none"}, "notes_on_the_results": {"notes": ["The remaining notes are on the crystal's structure and ground state.", "Learned potentials relaxed some other structures of this formula and put them higher, and DFT didn't calculate them, so one may still be lower."]}, "run_times": {"this_property": ["HSE06 single point with band energies, 2 runs (24 atoms): 43 s (12 k-points, bands at 3 k-points) and 61 s (24 k-points, bands at 7 k-points) on 16 vCPUs (AMD EPYC).", "HSE06+SOC single point with band energies (24 atoms, 12 k-points, bands at 3 k-points): 2.8 min on 32 vCPUs (AMD EPYC).", "Together these used 2.0 vCPU-hours."]}}